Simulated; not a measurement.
{"formula": "Cr2B", "space_group": "Fddd", "property": "orbital make-up of the electronic states", "method": {"name": "r²SCAN, with Löwdin's projections of the states", "program": "our DFT code", "known_error": "In our tests on 61 crystals, our DFT code and VASP agreed within 0.05 eV on a centre and 1 point on a share nine times in ten, but another choice of orbitals often changes a share by 10 to 60% of itself, and typically moves a centre by 0.1 eV, or by 0.3 for an early metal's d and 0.7 for a metal's p."}, "notes": ["Our DFT code projects the states on free atoms' orbitals, made orthogonal by Löwdin's method, and our own script averages over energy, so counts and shares are approximate.", "A shell's centre is the mean energy of the middle 80% of its filled states, over all its element's atoms, and its marks are the means around their 10% and 90% points. Its count includes its share of the bonds, so a formally empty shell has one too.", "Energies are from the Fermi level, and states are counted down to −17 eV. A shell may have gaps between its marks, so its centre is a mean and needn't be a level. Weight in a distant band can pull a mark far out, and the centre too.", "Densities of states are of both spins, and are converged to about 5%, except beside narrow peaks and in dips. Those at the Fermi level are averaged over about 0.1 eV, so beside a steep edge they take in its tail.", "The rest of the states lies in shells that aren't named, such as most elements' outer s, or in no orbital, as between the atoms. Most metals' empty p shells aren't projected on, so their neighbours' counts and shares take in part of that weight.", "The remaining notes are on the crystal's structure and ground state.", "r²SCAN puts the magnetic metals Cr, Fe and Co too low in energy beside many of their compounds, so one that has been made can seem unstable, most of all where that element is among its competing phases.", "r²SCAN can give a metal moments that are too large, or that the real one lacks, and can choose the wrong order."], "caution": "The crystal's structure or ground state is in some doubt; see the notes after the results.", "values": {"filled_shells": {"Cr 3d": {"electrons_per_atom": 5.1, "centre_eV": -2.46, "lower_mark_eV": -5.2, "upper_mark_eV": -0.6}, "B 2p": {"electrons_per_atom": 2.6, "centre_eV": -4.4, "lower_mark_eV": -8.0, "upper_mark_eV": -2.1}}, "states_at_the_fermi_level_per_eV_per_atom": 0.45, "mean_states_per_eV_per_atom_in_ranges_from_the_fermi_level": {"−1.5 to 0 eV": 0.64, "−0.3 to 0 eV": 0.59, "0 to 0.3 eV": 0.6, "0 to 1.5 eV": 0.86}, "shares_at_the_fermi_level_percent": {"Cr 3d": 92, "B 2p": 3, "the rest": 5}, "states_at_the_fermi_level_per_eV_per_atom_of_its_element": {"Cr 3d": 0.62, "B 2p": 0.034}}, "structure": {"origin_choice": 2, "cell": {"a": 4.228, "b": 7.338, "c": 14.582}, "sites": [["Cr", "16f", 0.125, 0.2908, 0.125], ["Cr", "16g", 0.125, 0.125, 0.5412], ["B", "16g", 0.125, 0.125, 0.2505]], "relaxed_in": "r²SCAN", "starting_structure": "a calculated one from the Materials Project"}, "ground_state": {"method": "r²SCAN", "program": "our DFT code", "energy_above_hull_meV_per_atom": 58, "magnetic_order": "antiferromagnetic"}, "notes_on_the_results": {"notes": ["Within 1.5 eV of the Fermi level the density of states, per eV and atom and averaged over about 0.1 eV, is highest (1.27) at +1.25 eV. Within 1.5 eV of the Fermi level it is lowest (0.45) at the Fermi level.", "The remaining notes are on the crystal's structure and ground state.", "In its magnetic order, a distortion shifts atoms by up to 0.02 Å, which is averaged out in the structure that is given."]}, "run_times": {"this_property": ["Our DFT code, r²SCAN single point with density of states (12 atoms, 10×10×10 k-mesh, 19×19×19 k-mesh for the density of states, spin-polarised): 8.3 min on 16 vCPUs (AMD EPYC)."]}}